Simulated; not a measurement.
{"property": "adsorption energy beyond DFT", "adsorbate": "CO", "adsorbate_name": "carbon monoxide", "adsorbate_formula": "CO", "surface": "W(110), with half a layer of O in threefold hollows (2×1)", "series": ["Adsorption of light diatomic gases on W(110), with half a layer of O in threefold hollows (2×1), changing the molecule", "Adsorption of CO on metals with adsorbed O, changing the metal, with its usual cover of O"], "definition": "The energy of the slab with one adsorbate, less those of the relaxed clean slab and the free adsorbate, so that a negative one means binding. It has no zero-point, thermal or spin–orbit term.", "slab": "The slab was cut from the bulk crystal, with 4 atomic layers. The lowest 2 are held at the bulk's places. Its cell has 64 W and 8 O, and one adsorbate on one side, which is 0.88 per nm².", "structures": "A value beyond DFT is from single points on r²SCAN+rVV10's lattice and structures, and not at its own minimum. The structure with the adsorbate is the lowest found in which it stays whole, from poses that learned potentials proposed. Its C is bonded to 2 W of the surface.", "methods": {"RPA": "Exact exchange and the RPA's correlation on PBEsol's orbitals, with PAW, cutoffs of 570 eV for the orbitals and 200 eV for the response, and the DFT code's own corrections for that cutoff and for the mesh. It takes the whole slab, without spin, in a cell 22 Å high, with a shifted 2×2 mesh, and the free adsorbate in a box. The slab has Fermi–Dirac smearing of 0.1 eV.", "the functionals": "Plane-wave PAW DFT, with a dipole correction and Gaussian smearing of 0.2 eV, extrapolated to none. r²SCAN+rVV10 relaxed the slabs at a cutoff of 570 eV with a Γ-centred 3×3 mesh. rev-vdW-DF2, vdW-DF2 and RPBE each relaxed the lowest structure and its references again, with no search of its own (so a looser form may be lower in it) and with the slab scaled to its own lattice, at 510 eV (570 for vdW-DF2). The free adsorbate is in a box, at Γ with 0.01 eV of smearing. The DFT code's cutoffs are the middle of a smooth edge, and its single points have its search for lower electronic states. The slab's runs have no spin."}, "known_errors": {"beyond DFT": "This sort of face and adsorbate is unchecked against measurements. Against 14 measured energies of H, O, I, CH₃, CO and NO on late transition metals, RPA erred by 0.12 eV (6%) on average, which met our marks; r²SCAN+rVV10 erred by 0.54 eV (27%) in the same cases. In tests of convergence alone, a finer mesh or a higher response cutoff moved the RPA by 0.01 eV (1%) on average.", "the functionals": "This sort of face wasn't checked against measurements. On others r²SCAN+rVV10 mostly bound small adsorbates too strongly, with mean errors of 23% for atoms, radicals and CO on bare metals, 31% for other molecules there and 41% on bare conducting compounds. Against the RPA on its own structures, on Cu, Ru, Mo and TiN, r²SCAN+rVV10 bound molecules more strongly by 0.42 eV on average (44%, in 38 cases), and atoms and radicals by 0.45 eV (12%, in 17). rev-vdW-DF2 did so by 21% and 13%. In 70 random cases, two searches that were at least as thorough as this one differed by over 0.05 eV in five (by up to 1.2 eV, or about 50%), and in a sixth only one of them found a minimum with the molecule whole. So a lower structure is missed in a few per cent or more. In 25 cases, 1.3 to 2 times the area moved the energy by 0.02 eV on average (1%), and 0.19 at most. On ten metallic faces two more held layers moved CO's and O's energies by 0.06 eV on average (2%), and by 0.13 at most."}, "adsorption_energy_eV": {"RPA": -0.84, "r²SCAN+rVV10": -1.49, "rev-vdW-DF2": -1.37, "vdW-DF2": -0.91, "RPBE": -0.97}, "agreement": "All the methods agree on the sign.", "structure": {"about": "In Å, from the slab's nearest atom, with z along the outward normal.", "cell_ang": [[10.951, 0.0, 0.0], [-3.65, 10.325, 0.0], [0.0, 0.0, 25.0]], "adsorbate": ["C -0.93 0.35 1.75", "O -1.36 0.53 2.81"], "nearest_atoms_of_the_slab": ["W 0.00 0.00 0.00", "W -2.66 -0.12 -0.13", "O 1.63 0.87 1.10", "W -0.88 2.60 -0.15", "O -3.10 -1.78 1.05", "O -4.02 0.84 1.05", "O 0.57 3.42 1.05", "W -1.68 -2.69 -0.09", "W -3.51 2.48 -0.09", "W 0.95 -2.57 -0.12"]}, "run_times": ["the RPA on PBEsol's orbitals, in the DFT code, 2 runs (72 to 74 atoms): 228 to 229 s each on one H100.", "the RPA on PBEsol's orbitals, for the free adsorbate, in the DFT code (2 atoms): 14 s on one H200."]}